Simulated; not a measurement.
{"step": "Ir(Cp)* + H* → Ir* + CpH*", "abbreviations": {"CpH": "cyclopentadiene, C5H6", "Cp": "cyclopentadienyl, C5H5"}, "face": "IrAl(110)", "about": "Part of a network of reactions for the thermal atomic layer deposition of IrAl on itself. The slab was cut from the crystal at rev-vdW-DF2's lattice (a = 3.006 Å), and is 6.5 Å thick, with its lowest 50% of atoms held and Al and Ir outermost. In rev-vdW-DF2 it had the lowest surface energy, by only 1 to 3%, of 8 endings of 5 low-index faces that aren't polar, each in its smallest cell, at chemical potentials midway between those of the film's equilibria with its two neighbouring solids. In rev-vdW-DF2's tests of this slab with Cl, CO and an adatom, a finer k-mesh than the energies' moved an energy of adsorption by up to 0.04 eV (2.2%), a wider cell (where the site was the same) by 0.02 eV (1.0%), and more held layers by 0.08 eV (4.1%), where the percentages are of those energies' mean size.", "method": "Plane-wave PAW DFT in our DFT code. rev-vdW-DF2 made the structures and vibrations, from starts that learned potentials proposed, and r²SCAN+rVV10, optB88-vdW and RPBE are single points on those structures. optB88-vdW is close kin to rev-vdW-DF2, so their agreement shows little, and RPBE has no dispersion, so it binds large fragments too weakly. A star marks what is adsorbed. Each fragment is alone in its cell on a clean face, where a film that grows is crowded and rough. Energies are electronic, with no zero-point energy unless they say so. The slab is Al32Ir32, with its lowest 32 atoms held, in a cell of 1.02 nm² by 25 Å, with a dipole correction. Its k-mesh is 2×2 shifted for structures and 3×3 for energies, which are extrapolated from a Gaussian smearing of 0.2 eV. Each energy had a search for lower electronic states. rev-vdW-DF2's also tested for a magnet, and the other methods have spin only where it found one. Wavenumbers are with the slab held still, so by the reduced mass the stretch of a bond to one of its atoms is too low, by up to about half where that atom is much the lighter. Reactants and products are each at their lowest found, and apart, from runs that aren't among those timed here. Atoms count as bonded within 1.22 times the sum of their covalent radii plus 0.1 Å, and hollows of different stacking aren't told apart.", "search": "The learned potential PET-MAD began 64 scans, and refined the lowest. Another learned potential climbed from 32 copies of the lowest tops. DFT tried 1 of the lowest paths, and a lower one may exist. Moves between sites and conformers are taken to be faster than the step. One calculator jumped between all these structures, which is the likely cause of any warning on its trajectory's energy.", "known_errors": ["Against 15 barriers of small molecules on Ru, Rh, Ir and NiAl, derived from measurements (three are those of functionals that match molecular beams, one of them RPBE), the mean absolute error was 0.41 eV (46% of the mean size) in rev-vdW-DF2, 0.50 (55%) in r²SCAN+rVV10, 0.35 (39%) in optB88-vdW and 0.16 (18%) in RPBE. On average rev-vdW-DF2 put the 7 from the gas 0.56 eV (77%) too low, the 5 splittings on the surface 0.29 eV (31%) too low and the 3 recombinations 0.28 eV (22%) too high. In rev-vdW-DF2, 29 differences between them of over 0.2 eV (0.87 on average) were 58% off, and 86% had the right sign. So rev-vdW-DF2 missed our pass mark (0.2 eV and 25%, with differences under 50% off and 85% right in sign). RPBE met it. Trends between faces are barely tested. No measured case had a halogen, a precursor or a large ligand, or was on Mo or a silicide.", "In all 26 whole reactions that were checked against tabulated enthalpies (of metal halides, carbonyls and RuO₄), all four methods put the way from the gaseous precursor to the film too far uphill, by a mean 1.6 to 1.9 eV a molecule (47% to 57% of the mean size). Their spread doesn't show this error, and how it's shared among the steps is unknown.", "A random 162 steps were searched again on PET-MAD alone, about three times as hard and from another seed. In rev-vdW-DF2 its top was over 0.1 eV lower (about 14% of a typical barrier) in 24, and that much higher in 11. Only 10 of the lower ones were converged saddles that lead to the products, and those were at most 0.5 eV lower.", "As a test of the program alone, VASP made r²SCAN+rVV10 single points on the same structures for 1099 steps of smaller fragments without spin. Its barriers differed from our DFT code's by a mean 0.004 eV (0.6% of their mean size), and by at most 0.03."], "outcome": "On the lowest proposed path DFT couldn't converge this step's saddle, so the barrier is only an estimate, which may be too high or too low. The top is no stationary point: DFT relaxed it with its reacting coordinates held where PET-MAD's path was highest, and with springs on any other bond within the adsorbate that was about to part. ", "reaction_energy_eV": {"rev-vdW-DF2": 0.84, "r²SCAN+rVV10": 0.9, "optB88-vdW": 0.89, "RPBE": 1.21, "range": "0.37 eV, 39% of their mean size (0.06 eV without RPBE)", "signs": "agree"}, "in_rev-vdW-DF2": {"apart": {"Ir(Cp)*": "Ir to 2 Al and 2 Ir", "H*": "H to 1 Ir", "Ir*": "Ir to 2 Al and 2 Ir", "CpH*": "C to 1 Ir (×4)"}, "at_the_top": {"bonds_to_the_slab_Å": {"Ir1–Al(s)": [2.34], "Ir1–Ir(s)": [2.45], "C2–Ir(s)": [2.3], "C6–Ir(s)": [2.26], "C8–Al(s)": [2.51], "C10–Al(s)": [2.42]}, "own_bonds_Å": {"C2–C4": 1.54, "C4–C6": 1.54, "C6–C8": 1.47, "C2–C10": 1.51, "C8–C10": 1.39, "Ir1–H11": 1.97}, "bader_charge_e": -1.19, "bader_charges_e": {"Ir1": -0.69, "C2": -0.14, "C4": 0.01, "C6": -0.13, "C8": -0.12, "C10": -0.23}, "work_function_eV": {"clean": 5.22, "with_it": 4.31}, "d_band_centre_of_the_bonded_atoms_when_clean_eV": -1.69, "largest_move_of_a_slab_atom_Å": 0.25, "wavenumbers_cm-1": "95i 66 99 124 157 164 222 283 329 484 567 667 707 770 796 858 880 908 960 969 981 1003 1040 1084 1154 1208 1223 1275 1395 1455 2520 2852 2930 3016 3021 3081", "structure_Å": "Ir1 0.00 0.00 1.68; C2 -2.24 -3.00 1.99; H3 -1.56 -3.65 2.54; C4 -3.72 -3.13 2.39; H5 -3.77 -3.19 3.49; C6 -4.36 -1.79 1.97; H7 -5.29 -1.55 2.50; C8 -3.25 -0.86 2.25; H9 -3.38 0.20 2.45; C10 -2.03 -1.53 2.28; H11 -1.12 -1.14 2.84; H12 -4.22 -4.05 2.04; Al(s) -0.94 1.28 -0.05; Ir(s) 1.77 0.96 -0.13; Ir(s) 0.21 -1.44 -0.30; Ir(s) -1.70 -3.76 -0.12; Ir(s) -5.09 -1.39 -0.13; Al(s) -2.45 -1.29 -0.09"}}, "run_times": ["a search for a fragment's poses with the learned potential PET-MAD (75 atoms): 428 s on 16 vCPUs (Intel Xeon).", "a search for a step's saddles with the learned potential PET-MAD (76 atoms): 2,438 s on 16 vCPUs (Intel Xeon).", "rev-vdW-DF2 search for a saddle and its ends in our DFT code, with the learned potential PET-MAD choosing the steps (76 atoms): 2,492 s on 16 vCPUs (AMD EPYC).", "rev-vdW-DF2 relaxation of a slab in our DFT code (64 atoms): 18 s on 16 vCPUs (AMD EPYC).", "rev-vdW-DF2 single point on a slab in our DFT code, with a search for lower electronic states, 3 runs (64 to 76 atoms): 13 to 170 s each on 16 vCPUs (AMD EPYC).", "r²SCAN+rVV10 single point on a slab in our DFT code, with a search for lower electronic states, 2 runs (64 to 76 atoms): 79 to 105 s each on 16 vCPUs (AMD EPYC).", "optB88-vdW single point on a slab in our DFT code, with a search for lower electronic states, 2 runs (64 to 76 atoms): 30 to 48 s each on 16 vCPUs (AMD EPYC).", "RPBE single point on a slab in our DFT code, with a search for lower electronic states, 2 runs (64 to 76 atoms): 19 to 32 s each on 16 vCPUs (AMD EPYC).", "searches for saddles and their ends with a learned potential, and not DFT (76 atoms): 6 s on one shared H100.", "rev-vdW-DF2 force constants of an adsorbate by finite differences in our DFT code, 2 runs (76 atoms): 422 to 1,262 s each on 16 vCPUs (AMD EPYC, Intel Xeon)."]}